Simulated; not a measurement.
{"formula": "Ti4MoPd", "space_group": "P4/mmm", "property": "plasma frequency and Fermi velocity", "method": {"name": "r²SCAN", "program": "The DFT code and BoltzTraP2 26.3.1", "known_error": "In our tests on 28 metals, its plasma frequencies missed the measured ones by 13% in the median and were mostly too high, most of all in the magnets Fe and FeSn, at 1.7 and 2.6 times the measured."}, "notes": ["BoltzTraP2 interpolated the bands from 216 irreducible k-points. The sums over the Fermi surface are at 300 K, without spin–orbit coupling. The plasma frequency is Drude's, unscreened. All electrons are taken to have one mean free path λ, which isn't calculated. Correlations that make electrons heavier are left out."], "structure": {"cell": {"a": 3.169, "c": 9.567}, "sites": [["Ti", "2g", 0, 0, 0.3355], ["Ti", "2h", 0.5, 0.5, 0.1567], ["Mo", "1a", 0, 0, 0], ["Pd", "1d", 0.5, 0.5, 0.5]], "relaxed_in": "r²SCAN", "starting_structure": "a calculated one from the Alexandria database"}, "values": {"plasma_frequency_eV": 4.07, "rms_fermi_velocity_1e5_m_per_s": 3.04, "resistivity_times_mean_free_path_1e-16_ohm_m2": 9.48, "lowest_plasma_frequency_eV": 2.77, "highest_plasma_frequency_eV": 4.58, "resistivity_times_mean_free_path_along_best_axis_1e-16_ohm_m2": 7.52, "resistivity_times_mean_free_path_along_worst_axis_1e-16_ohm_m2": 19.8}, "ground_state": {"method": "r²SCAN", "program": "dft", "energy_above_hull_meV_per_atom": 60, "magnetic_order": "none"}, "notes_on_the_results": {"notes": ["The plasma frequency is 4.58 eV in the ab plane and 2.77 along c, with a root mean square of 4.07. On their own k-mesh, these sums have 1.09 states per eV and atom at the Fermi level.", "The resistivity times λ is 7.52 × 10⁻¹⁶ Ω m² in the ab plane and 19.8 along c, with a harmonic mean of 9.48."]}, "run_times": {"this_property": ["r²SCAN single point with band energies, 3 runs (6 atoms, 432 k-points): from 12 s (bands at 84 k-points) to 21 s (bands at 320 k-points) on 4 vCPUs (AMD EPYC), summing to 50 s.", "BoltzTraP2, band interpolation and Boltzmann transport, 2 runs (6 atoms, 8 bands): 4 s (84 irreducible k-points) and 5 s (216 irreducible k-points) on 4 vCPUs (AMD EPYC).", "Together these used 3.9 vCPU-minutes."]}}